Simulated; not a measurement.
{"formula": "C16H10F2N2", "space_group": "P2_1/c", "property": "band gap", "method": {"name": "HSE06, without phonons or spin–orbit coupling, but for the values that name the coupling", "program": "dft", "known_error": ""}, "notes": ["Coordinates of k are in the reciprocal axes of the conventional cell."], "structure": {"cell": {"a": 3.672, "b": 11.529, "c": 13.289, "beta": 92.41}, "sites": [["C", "4e", 0.0248, 0.1125, 0.0209], ["C", "4e", 0.0933, 0.5338, 0.4069], ["C", "4e", 0.1279, 0.0146, 0.726], ["C", "4e", 0.1811, 0.5663, 0.3038], ["C", "4e", 0.2026, 0.5124, 0.1275], ["C", "4e", 0.3168, 0.6744, 0.2768], ["C", "4e", 0.337, 0.6214, 0.1041], ["C", "4e", 0.3975, 0.7036, 0.1795], ["H", "4e", 0.0206, 0.0989, 0.7449], ["H", "4e", 0.0514, 0.2041, 0.0378], ["H", "4e", 0.1543, 0.0518, 0.5689], ["H", "4e", 0.3977, 0.6431, 0.0272], ["H", "4e", 0.511, 0.7119, 0.6633], ["N", "4e", 0.1168, 0.0793, 0.93], ["F", "4e", 0.385, 0.7447, 0.8496]], "relaxed_in": "r²SCAN+rVV10", "starting_structure": "a measured one from the Crystallography Open Database"}, "values": {"band_gap_eV": 3.26, "gap_type": "indirect", "valence_top_at": "zone-boundary point k = (0, 0.5, 0.5)", "conduction_bottom_at": "zone-boundary point k = (0.5, 0, 0)", "least_direct_gap_eV": 3.66, "least_direct_gap_at": "Γ", "band_gap_with_spin_orbit_eV": 3.26}, "ground_state": {"method": "r²SCAN+rVV10", "program": "dft", "energy_above_hull_meV_per_atom": 303, "band_gap_eV": 2.56, "magnetic_order": "none"}, "notes_on_the_results": {"notes": ["Spin–orbit coupling doesn't change the gap in r²SCAN on this structure, and so is taken not to change HSE06's.", "The remaining notes are on the crystal's structure and ground state.", "Its volume ends 7% smaller than in the measured structure from which it began. The calculation leaves out thermal and zero-point expansion."]}, "run_times": {"this_property": ["HSE06 single point with band energies (60 atoms, 24 k-points, bands at 4 k-points): 86 s on 32 vCPUs (Intel Xeon).", "r²SCAN single point, 2 runs (60 atoms): 12 s (20 k-points) and 15 s (72 k-points) on 16 vCPUs.", "r²SCAN single point with band energies, 3 runs (60 atoms, 20 k-points): from 11 s (bands at 34 k-points) to 23 s (bands at 69 k-points) on 16 vCPUs (AMD EPYC), summing to 51 s.", "r²SCAN+SOC single point with band energies (60 atoms, 20 k-points, with a search for the band edges over many further k-points): 23 s on 16 vCPUs (AMD EPYC).", "Together these used 73 vCPU-minutes.", "Of these, the runs added for a study of the band edges with spin–orbit coupling (methods run: r²SCAN, r²SCAN+SOC) used 27 vCPU-minutes.", "A calculation may also rest on runs that weren't added for it."]}}